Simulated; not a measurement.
{"material": "amorphous Sc₀.₇Hf₀.₃O₁.₆₅ on monolayer WS₂", "family": "amorphous insulators on monolayer channels", "design": {"channel": "WS2", "host": "Sc", "guest": "Hf", "share": 0.3, "nitrogen": 0}, "what": "one periodic stack of partly crystallised Sc₀.₇Hf₀.₃O₁.₆₅ and monolayer WS₂, with two interfaces", "formula": "Hf13Sc30W12H8O75S24", "method": "A stack is periodic, with one perfect trigonal prismatic sheet of 12 formula units between the two faces of a film of the insulator. The film was melted and quenched alone by the learned potential PET-MAD, with every mass set to 25 u, and four hydrogens on each face, which extra anions balance (two H₂O in an oxide). Restraints kept it within 21 Å, the anions apart, and each hydrogen on an anion near its face. That potential, with D3's dispersion, laid the sheet on the film and set the stack's height. Then r²SCAN+rVV10 relaxed its atoms for up to about eight steps at Γ, and r²SCAN at one other k-point lined up the sheet and the film's middle by the potentials at their atoms. The insulator's edges are medians over 6 cells of the glass alone, which PET-MAD quenched and r²SCAN relaxed. They are from PBE0 with 1/ε∞ of exact exchange, in one snapshot of PET-MAD's zero-point and 300 K vibrations. The sheet is cut from the 2H crystal, as r²SCAN+rVV10 relaxes that. Its edges are the free sheet's in HSE06, each moved as spin–orbit coupling moves r²SCAN's. The code is our DFT code, but for the crystal, the spin–orbit shifts and the glass's ε∞, which are VASP's.", "check_against_measurements": {"summary": "This method failed its check, against 20 barriers for holes by photoemission on MoS₂ and WS₂ of one or more layers. A change of insulator was 1.31 eV off (root mean square), where 0.5 was allowed and predicting no change gives 1.28. The values were 1.0 eV off, and the worst, one each of TiO₂ and ZnO, 2.5 eV. Three changes of channel on silica were 0.95 eV off, against 0.57. Six conduction edges by internal photoemission were from 0.4 eV too low to 1.4 eV too high. These figures are from before hydrogen was tethered to the anions in the melt. The channel's gap, which the barrier for electrons subtracts, is unchecked, as are the density, the permittivity and the bonds.", "properties": {}}, "caveats": ["The barriers rest on the dipoles of the film's faces, which the potential and the assumed amount of hydrogen set, and the standard errors leave that out. The potential feels no long-range field, and nothing keeps a film unpolarised. So a stack's barriers are for the film's middle, between faces whose own can differ by 2 eV. An insulator that is grown on a sheet may meet it quite differently, and its screening of the sheet's gap isn't included.", "A stack has a gap if r²SCAN gives it over 0.3 eV at its one k-point. The others are averaged in, and the mean is unsound if they are the majority.", "By our own rule, a cell is partly crystallised if its cations' strongest Bragg peak is over half a perfect crystal's. Glassy ones have 0.15 to 0.4 of it, and some lie between.", "The hybrid's gaps of these glasses can miss those of real films by about 2 eV either way. Silica's is 9.9 eV against a measured 8.9 (Afanas'ev and Stesmans, 2000).", "The quick quench leaves defects in some films, such as molecules of water, or silicon with under four anions."], "this_stack": {"electron_barrier_ev": 2.444, "hole_barrier_ev": 1.436, "r2scan_gap_at_one_k_point_ev": 2.341}, "mean_of_all_stacks": {"electron_barrier_ev": 2.224, "hole_barrier_ev": 1.654, "percent_with_a_gap": 100.0}, "partly_crystallised": true, "strongest_bragg_peak_of_the_cations": 0.56, "closest_pair_across_without_hydrogen": {"atoms": "S–Sc", "angstrom": 2.91}, "hydrogens_on_no_anion": 0, "oxygens_with_two_or_more_hydrogens": 0, "quench_ps": 15.3, "structure_from_learned_potential": {"lattice_angstrom": [[10.97, 0.0, 0.0], [-5.485, 9.5, 0.0], [0.0, 0.0, 24.426]], "sites_fractional": [["W", 0.1615, 0.6569, 0.0641], ["S", 0.8285, 0.3242, 0.9999], ["S", 0.8282, 0.3238, 0.1279], ["W", 0.3285, 0.9906, 0.0641], ["S", 0.9948, 0.6565, 0.0007], ["S", 0.9946, 0.6571, 0.128], ["W", 0.1616, 0.1576, 0.0642], ["S", 0.8276, 0.8238, 0.0007], ["S", 0.8289, 0.8251, 0.1277], ["W", 0.3279, 0.4901, 0.0638], ["S", 0.9952, 0.1571, 0.0], ["S", 0.9949, 0.1576, 0.1281], ["W", 0.4946, 0.8244, 0.0636], ["S", 0.1615, 0.4906, 0.0], ["S", 0.1618, 0.4907, 0.1279], ["W", 0.4945, 0.3233, 0.0638], ["S", 0.1614, 0.9907, 0.0005], ["S", 0.1613, 0.9905, 0.1281], ["W", 0.6615, 0.6572, 0.0641], ["S", 0.328, 0.3239, 0.0], ["S", 0.3287, 0.3248, 0.128], ["W", 0.8281, 0.9911, 0.0641], ["S", 0.4953, 0.6572, 0.0], ["S", 0.4939, 0.6577, 0.1274], ["W", 0.6615, 0.1571, 0.0638], ["S", 0.3274, 0.8235, 0.0], ["S", 0.3283, 0.8238, 0.1278], ["W", 0.8282, 0.4898, 0.0642], ["S", 0.4947, 0.1569, 0.9998], ["S", 0.4952, 0.1576, 0.128], ["W", 0.9946, 0.8237, 0.0642], ["S", 0.6622, 0.4912, 0.0002], ["S", 0.6611, 0.4894, 0.1277], ["W", 0.9947, 0.3236, 0.064], ["S", 0.6614, 0.9903, 0.9998], ["S", 0.6607, 0.9903, 0.1278], ["O", 0.7661, 0.1968, 0.3941], ["O", 0.0883, 0.3516, 0.3377], ["Sc", 0.7589, 0.7264, 0.6541], ["O", 0.2097, 0.7524, 0.4336], ["O", 0.0256, 0.3601, 0.4383], ["Hf", 0.4566, 0.0624, 0.7859], ["Hf", 0.4349, 0.0461, 0.636], ["O", 0.0609, 0.6084, 0.8583], ["Sc", 0.5272, 0.8449, 0.7175], ["Hf", 0.9421, 0.5333, 0.6989], ["Sc", 0.5766, 0.4757, 0.2737], ["O", 0.6035, 0.2076, 0.5968], ["Sc", 0.9554, 0.1611, 0.4013], ["O", 0.9682, 0.8052, 0.8993], ["Sc", 0.8473, 0.3861, 0.4465], ["O", 0.0551, 0.0178, 0.5712], ["O", 0.6147, 0.6194, 0.4549], ["Sc", 0.7108, 0.646, 0.5299], ["O", 0.6066, 0.4398, 0.5546], ["O", 0.7385, 0.0452, 0.5486], ["O", 0.7238, 0.8363, 0.7163], ["O", 0.047, 0.1654, 0.4903], ["O", 0.327, 0.6572, 0.8829], ["O", 0.2919, 0.0847, 0.7603], ["Sc", 0.0234, 0.7604, 0.4554], ["O", 0.5, 0.0447, 0.3259], ["Sc", 0.6328, 0.3996, 0.6345], ["O", 0.3954, 0.2637, 0.4657], ["O", 0.8777, 0.5689, 0.4908], ["Sc", 0.2556, 0.3063, 0.3264], ["O", 0.6909, 0.4059, 0.4047], ["Sc", 0.4564, 0.6356, 0.3341], ["O", 0.7965, 0.9959, 0.4498], ["Sc", 0.2576, 0.6793, 0.8146], ["O", 0.5653, 0.2356, 0.826], ["O", 0.3524, 0.8743, 0.7033], ["O", 0.2681, 0.3313, 0.5517], ["O", 0.4307, 0.2799, 0.3497], ["O", 0.7481, 0.8324, 0.5858], ["Hf", 0.6559, 0.3985, 0.7747], ["O", 0.9208, 0.7712, 0.3879], ["O", 0.4564, 0.7014, 0.6526], ["O", 0.0014, 0.8912, 0.7868], ["Sc", 0.6396, 0.0477, 0.4549], ["O", 0.2002, 0.5031, 0.5981], ["Sc", 0.1751, 0.8787, 0.7335], ["Sc", 0.0983, 0.3433, 0.6609], ["O", 0.8651, 0.8186, 0.4873], ["O", 0.3498, 0.0723, 0.5515], ["O", 0.296, 0.678, 0.3387], ["Sc", 0.2609, 0.68, 0.6449], ["O", 0.407, 0.6673, 0.764], ["Hf", 0.0319, 0.9406, 0.329], ["O", 0.5577, 0.1855, 0.7126], ["O", 0.2304, 0.9979, 0.659], ["O", 0.4698, 0.3842, 0.7498], ["O", 0.8753, 0.1204, 0.7655], ["O", 0.1737, 0.9804, 0.4653], ["O", 0.111, 0.5013, 0.7013], ["O", 0.8665, 0.6836, 0.5928], ["O", 0.1402, 0.1408, 0.3806], ["Sc", 0.7566, 0.8136, 0.4068], ["Sc", 0.5651, 0.8534, 0.5808], ["Sc", 0.3578, 0.8813, 0.3645], ["O", 0.7549, 0.5399, 0.705], ["O", 0.2087, 0.9379, 0.3513], ["O", 0.5541, 0.7911, 0.394], ["O", 0.9537, 0.3859, 0.5378], ["Hf", 0.9539, 0.7097, 0.8309], ["Sc", 0.3969, 0.4987, 0.5975], ["O", 0.608, 0.0043, 0.6561], ["Hf", 0.8781, 0.9856, 0.5258], ["O", 0.1137, 0.774, 0.5392], ["O", 0.8165, 0.3571, 0.7472], ["O", 0.0442, 0.6787, 0.7599], ["Sc", 0.1288, 0.3865, 0.514], ["O", 0.8861, 0.2148, 0.6527], ["O", 0.4409, 0.0281, 0.4355], ["Sc", 0.317, 0.8896, 0.5027], ["O", 0.7588, 0.5618, 0.8227], ["Hf", 0.7395, 0.1616, 0.7131], ["O", 0.7134, 0.4083, 0.2942], ["Hf", 0.2172, 0.1442, 0.5175], ["Hf", 0.1618, 0.5505, 0.399], ["Hf", 0.0711, 0.8614, 0.6069], ["O", 0.6357, 0.5928, 0.3445], ["Sc", 0.9604, 0.5681, 0.5631], ["Sc", 0.4637, 0.5517, 0.7183], ["Hf", 0.933, 0.9757, 0.7338], ["O", 0.9642, 0.8576, 0.678], ["O", 0.511, 0.6532, 0.5452], ["O", 0.3021, 0.4033, 0.6782], ["Sc", 0.5243, 0.439, 0.4096], ["O", 0.8761, 0.9746, 0.3522], ["O", 0.0933, 0.1545, 0.6994], ["O", 0.0821, 0.6945, 0.6456], ["O", 0.2946, 0.8748, 0.81], ["O", 0.6075, 0.0106, 0.7702], ["O", 0.6819, 0.6567, 0.2354], ["O", 0.4955, 0.8648, 0.4998], ["O", 0.6925, 0.2306, 0.4959], ["O", 0.137, 0.1172, 0.2745], ["O", 0.9756, 0.5427, 0.3852], ["O", 0.5704, 0.5488, 0.647], ["O", 0.3902, 0.4668, 0.2787], ["O", 0.4223, 0.249, 0.6385], ["Hf", 0.3035, 0.2185, 0.7017], ["Sc", 0.3073, 0.1064, 0.4021], ["Sc", 0.629, 0.237, 0.3459], ["O", 0.9322, 0.7572, 0.2832], ["O", 0.3549, 0.485, 0.3893], ["Sc", 0.7927, 0.2347, 0.5799], ["Sc", 0.4627, 0.6771, 0.4662], ["O", 0.2555, 0.5635, 0.475], ["O", 0.3714, 0.8608, 0.5922], ["O", 0.841, 0.4304, 0.6266], ["Sc", 0.8315, 0.5771, 0.3463], ["Sc", 0.5345, 0.2509, 0.5219], ["H", 0.1457, 0.1113, 0.2355], ["H", 0.6653, 0.6765, 0.1987], ["H", 0.8553, 0.7353, 0.257], ["H", 0.0424, 0.3586, 0.3053], ["H", 0.0371, 0.8887, 0.9177], ["H", 0.0738, 0.6001, 0.8969], ["H", 0.411, 0.656, 0.8925], ["H", 0.8178, 0.0891, 0.7981]]}, "structure_after_r2scan": {"lattice_angstrom": [[10.97, 0.0, 0.0], [-5.485, 9.5, 0.0], [0.0, 0.0, 24.426]], "sites_fractional": [["W", 0.1085, 0.6604, 0.0819], ["S", 0.7755, 0.3274, 0.0175], ["S", 0.7758, 0.3268, 0.1462], ["W", 0.2762, 0.9941, 0.0816], ["S", 0.9418, 0.6588, 0.0173], ["S", 0.9422, 0.6608, 0.1462], ["W", 0.1088, 0.161, 0.0813], ["S", 0.7751, 0.827, 0.0167], ["S", 0.7771, 0.8292, 0.1448], ["W", 0.2757, 0.494, 0.0817], ["S", 0.9424, 0.1613, 0.017], ["S", 0.942, 0.1602, 0.1457], ["W", 0.4421, 0.8274, 0.0814], ["S", 0.109, 0.4941, 0.0175], ["S", 0.1088, 0.4937, 0.1461], ["W", 0.4415, 0.3267, 0.0821], ["S", 0.1095, 0.9941, 0.0173], ["S", 0.1082, 0.9929, 0.145], ["W", 0.6087, 0.6616, 0.0816], ["S", 0.2762, 0.3277, 0.0173], ["S", 0.2745, 0.3268, 0.146], ["W", 0.7755, 0.9944, 0.081], ["S", 0.4419, 0.6605, 0.0172], ["S", 0.4417, 0.6613, 0.1458], ["W", 0.6088, 0.1608, 0.0819], ["S", 0.2749, 0.8268, 0.0173], ["S", 0.2758, 0.8275, 0.1459], ["W", 0.7764, 0.4938, 0.082], ["S", 0.4425, 0.1613, 0.0175], ["S", 0.4419, 0.1601, 0.1464], ["W", 0.9418, 0.8261, 0.081], ["S", 0.6088, 0.4937, 0.0181], ["S", 0.6093, 0.4946, 0.1462], ["W", 0.9421, 0.3272, 0.0817], ["S", 0.6083, 0.9944, 0.0171], ["S", 0.609, 0.9936, 0.1458], ["O", 0.7839, 0.2012, 0.3839], ["O", 0.1146, 0.3553, 0.3321], ["Sc", 0.7792, 0.7256, 0.6493], ["O", 0.2297, 0.7518, 0.428], ["O", 0.0448, 0.3585, 0.4323], ["Hf", 0.4614, 0.0426, 0.7797], ["Hf", 0.4567, 0.0508, 0.6311], ["O", 0.0692, 0.6105, 0.8515], ["Sc", 0.5456, 0.8396, 0.713], ["Hf", 0.9519, 0.5284, 0.6959], ["Sc", 0.6162, 0.5199, 0.2649], ["O", 0.6274, 0.2093, 0.5908], ["Sc", 0.978, 0.1612, 0.3964], ["O", 0.9575, 0.7868, 0.9001], ["Sc", 0.8653, 0.3807, 0.4391], ["O", 0.0765, 0.0166, 0.5663], ["O", 0.6316, 0.6235, 0.4505], ["Sc", 0.7247, 0.6478, 0.526], ["O", 0.6385, 0.4398, 0.5459], ["O", 0.7759, 0.0494, 0.5518], ["O", 0.7403, 0.8326, 0.7107], ["O", 0.0725, 0.1661, 0.4845], ["O", 0.2652, 0.5298, 0.8484], ["O", 0.3002, 0.0721, 0.7546], ["Sc", 0.0456, 0.7641, 0.4502], ["O", 0.5219, 0.0446, 0.3207], ["Sc", 0.6527, 0.4016, 0.627], ["O", 0.4163, 0.2649, 0.4619], ["O", 0.9057, 0.5693, 0.4823], ["Sc", 0.2846, 0.3114, 0.3219], ["O", 0.7117, 0.4094, 0.3979], ["Sc", 0.4871, 0.6519, 0.3269], ["O", 0.8172, 0.0004, 0.4457], ["Sc", 0.2289, 0.6318, 0.7912], ["O", 0.5699, 0.2183, 0.8206], ["O", 0.3732, 0.8762, 0.6957], ["O", 0.2866, 0.3366, 0.5481], ["O", 0.4503, 0.2737, 0.3487], ["O", 0.7665, 0.8255, 0.5794], ["Hf", 0.6634, 0.3833, 0.7717], ["O", 0.9432, 0.7733, 0.3818], ["O", 0.4755, 0.704, 0.6452], ["O", 0.0053, 0.888, 0.7863], ["Sc", 0.653, 0.0425, 0.4378], ["O", 0.2092, 0.5038, 0.6004], ["Sc", 0.1842, 0.868, 0.7264], ["Sc", 0.1199, 0.3516, 0.6666], ["O", 0.884, 0.8167, 0.4815], ["O", 0.3756, 0.0763, 0.5462], ["O", 0.3165, 0.679, 0.3321], ["Sc", 0.2865, 0.6966, 0.638], ["O", 0.4251, 0.6617, 0.7546], ["Hf", 0.0508, 0.9473, 0.3244], ["O", 0.568, 0.1747, 0.7082], ["O", 0.2497, 0.9993, 0.6525], ["O", 0.4817, 0.3751, 0.7459], ["O", 0.8874, 0.1151, 0.7623], ["O", 0.1942, 0.9812, 0.4631], ["O", 0.1299, 0.5065, 0.7121], ["O", 0.8874, 0.6828, 0.5878], ["O", 0.1579, 0.1407, 0.3761], ["Sc", 0.7761, 0.8129, 0.4026], ["Sc", 0.5919, 0.8608, 0.5764], ["Sc", 0.372, 0.8807, 0.3575], ["O", 0.7644, 0.5325, 0.6996], ["O", 0.2251, 0.9385, 0.3455], ["O", 0.5748, 0.8013, 0.3896], ["O", 0.9711, 0.3839, 0.5315], ["Hf", 0.9556, 0.7047, 0.8292], ["Sc", 0.408, 0.5066, 0.5948], ["O", 0.63, 0.0049, 0.6511], ["Hf", 0.9028, 0.9872, 0.5203], ["O", 0.1361, 0.7715, 0.5361], ["O", 0.8271, 0.3513, 0.7437], ["O", 0.0403, 0.6748, 0.7556], ["Sc", 0.1447, 0.383, 0.508], ["O", 0.9098, 0.2268, 0.6532], ["O", 0.4542, 0.0249, 0.4281], ["Sc", 0.3391, 0.8923, 0.498], ["O", 0.7642, 0.5496, 0.8182], ["Hf", 0.7532, 0.156, 0.7101], ["O", 0.7264, 0.424, 0.2858], ["Hf", 0.2433, 0.1504, 0.5156], ["Hf", 0.182, 0.549, 0.3921], ["Hf", 0.0888, 0.859, 0.6024], ["O", 0.6606, 0.6013, 0.3432], ["Sc", 0.9781, 0.5662, 0.5561], ["Sc", 0.4888, 0.5478, 0.7137], ["Hf", 0.9486, 0.9737, 0.7308], ["O", 0.9847, 0.8592, 0.6746], ["O", 0.5264, 0.6551, 0.5403], ["O", 0.3235, 0.4031, 0.6737], ["Sc", 0.5417, 0.4425, 0.4049], ["O", 0.8935, 0.9769, 0.3483], ["O", 0.1111, 0.1564, 0.6982], ["O", 0.1026, 0.6992, 0.6469], ["O", 0.3007, 0.8487, 0.7975], ["O", 0.6215, 0.0028, 0.7662], ["O", 0.642, 0.7246, 0.2599], ["O", 0.5232, 0.8748, 0.4948], ["O", 0.7116, 0.2177, 0.4869], ["O", 0.1592, 0.1225, 0.2706], ["O", 0.9959, 0.5386, 0.3761], ["O", 0.589, 0.55, 0.6386], ["O", 0.4192, 0.4607, 0.272], ["O", 0.4446, 0.2499, 0.6341], ["Hf", 0.3196, 0.2127, 0.6972], ["Sc", 0.3224, 0.1047, 0.3992], ["Sc", 0.6384, 0.2429, 0.3366], ["O", 0.9274, 0.7743, 0.2738], ["O", 0.3791, 0.4867, 0.3811], ["Sc", 0.8183, 0.2363, 0.578], ["Sc", 0.481, 0.6832, 0.4621], ["O", 0.2747, 0.5606, 0.4691], ["O", 0.3937, 0.8647, 0.5855], ["O", 0.8629, 0.4344, 0.6213], ["Sc", 0.847, 0.5748, 0.3439], ["Sc", 0.5611, 0.2479, 0.5145], ["H", 0.1755, 0.117, 0.2323], ["H", 0.6207, 0.7568, 0.2266], ["H", 0.8458, 0.7811, 0.262], ["H", 0.0648, 0.3572, 0.3], ["H", 0.0109, 0.874, 0.9191], ["H", 0.0881, 0.5898, 0.8878], ["H", 0.357, 0.5391, 0.8455], ["H", 0.8299, 0.0826, 0.795]]}, "definitions": "The barrier for holes is the channel's valence edge less the insulator's, and that for electrons is the insulator's conduction edge less the channel's. By our own rule, the glass's valence edge passes over one filled level for every 20 anions, which in oxides usually puts it 0.2 to 0.7 eV under the highest, and with nitrogen can put it further. Its conduction edge passes over up to as many empty levels that are spread over fewer than ten atoms.", "run_times": ["r²SCAN and HSE06 on the channel in our DFT code, 2 runs (3 to 12 atoms): 22 to 28 s each on 16 vCPUs (AMD EPYC, Intel Xeon).", "melt, quench and vibrations of the glass with PET-MAD, 6 runs (106 atoms): 2,144 to 2,496 s each on 4 vCPUs (AMD EPYC).", "r²SCAN relaxation of the glass in our DFT code, 6 runs (106 atoms): 123 to 432 s each on 16 vCPUs (AMD EPYC).", "levels of the glass in our DFT code, once with HSE06 and twice with dielectric-dependent PBE0, 6 runs (106 atoms): 331 to 593 s each on 16 vCPUs (AMD EPYC).", "melt and quench of the film with PET-MAD, 16 runs (126 atoms): 1,085 to 2,797 s each on 4 vCPUs (AMD EPYC, Intel Xeon).", "relaxation of the sheet on the film with PET-MAD and D3, 16 runs (162 atoms): 327 to 798 s each on 4 vCPUs (AMD EPYC, Intel Xeon).", "r²SCAN+rVV10 relaxation of the stack in our DFT code, 16 runs (162 atoms): 75 to 151 s each on 16 vCPUs (AMD EPYC, Intel Xeon)."]}